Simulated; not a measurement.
{"formula": "Au5In3", "space_group": "Cmcm", "property": "orbital make-up of the electronic states", "method": {"name": "r²SCAN, with Löwdin's projections of the states", "program": "our DFT code", "known_error": "In our tests on 61 crystals, our DFT code and VASP agreed within 0.05 eV on a centre and 1 point on a share nine times in ten, but another choice of orbitals often changes a share by 10 to 60% of itself, and typically moves a centre by 0.1 eV, or by 0.3 for an early metal's d and 0.7 for a metal's p."}, "notes": ["Our DFT code projects the states on free atoms' orbitals, made orthogonal by Löwdin's method, and our own script averages over energy, so counts and shares are approximate.", "A shell's centre is the mean energy of the middle 80% of its filled states, over all its element's atoms, and its marks are the means around their 10% and 90% points. Its count includes its share of the bonds, so a formally empty shell has one too.", "Energies are from the Fermi level, and states are counted down to −12 eV, or −17 for In 5s and In 5p. A shell may have gaps between its marks, so its centre is a mean and needn't be a level. Weight in a distant band can pull a mark far out, and the centre too.", "Densities of states are of both spins, and are converged to about 5%, except beside narrow peaks and in dips. Those at the Fermi level are averaged over about 0.1 eV, so beside a steep edge they take in its tail.", "The rest of the states lies in shells that aren't named, such as most elements' outer s, or in no orbital, as between the atoms. Most metals' empty p shells aren't projected on, so their neighbours' counts and shares take in part of that weight.", "These states are calculated without spin–orbit coupling, which would split Au 5d and In 5p."], "values": {"filled_shells": {"Au 5d": {"electrons_per_atom": 9.7, "centre_eV": -4.6, "lower_mark_eV": -6.1, "upper_mark_eV": -3.0}, "In 5s": {"electrons_per_atom": 1.4, "centre_eV": -5.35, "lower_mark_eV": -8.6, "upper_mark_eV": -0.8}, "In 5p": {"electrons_per_atom": 2.1, "centre_eV": -3.89, "lower_mark_eV": -7.6, "upper_mark_eV": -0.6}}, "states_at_the_fermi_level_per_eV_per_atom": 0.27, "mean_states_per_eV_per_atom_in_ranges_from_the_fermi_level": {"−1.5 to 0 eV": 0.34, "−0.3 to 0 eV": 0.33, "0 to 0.3 eV": 0.24, "0 to 1.5 eV": 0.29}, "shares_at_the_fermi_level_percent": {"In 5p": 41, "In 5s": 17, "Au 5d": 15, "the rest": 27}, "states_at_the_fermi_level_per_eV_per_atom_of_its_element": {"Au 5d": 0.067, "In 5s": 0.13, "In 5p": 0.3}}, "structure": {"cell": {"a": 8.154, "b": 7.56, "c": 10.591}, "sites": [["Au", "4c", 0, 0.0867, 0.25], ["Au", "8f", 0, 0.3097, 0.0222], ["Au", "8g", 0.1923, 0.4045, 0.25], ["In", "4c", 0, 0.7173, 0.25], ["In", "8e", 0.1957, 0, 0]], "relaxed_in": "r²SCAN", "starting_structure": "a calculated one from the Alexandria database"}, "ground_state": {"method": "r²SCAN", "program": "our DFT code", "energy_above_hull_meV_per_atom": 32, "magnetic_order": "none"}, "notes_on_the_results": {"notes": ["Within 1.5 eV of the Fermi level the density of states, per eV and atom and averaged over about 0.1 eV, is highest (0.40) at −0.45 eV. Within 1.5 eV of the Fermi level it is lowest (0.24) at +0.15 eV."]}, "run_times": {"this_property": ["Our DFT code, r²SCAN single point with density of states (16 atoms, 196 k-points, 1,008-point k-mesh for the density of states): 42 s on 16 vCPUs (AMD EPYC)."]}}